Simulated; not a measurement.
{"film": "MoSi2", "face": "tetragonal MoSi₂(110)", "precursor": "MoI4", "co_reactants": ["SiH4", "H2"], "about": "A calculated cycle of thermal atomic layer deposition (ALD), in growth on one face of the film itself, so it says nothing of nucleation on another material. Its values are calculated, and use a measurement only where they say so. The precursor and the process may never have been tried, and volatility wasn't calculated. * marks an adsorbed species, (g) a gas and (s) a solid. Formulas show which atoms are joined, and no multiple bonds.", "caveat": "In rev-vdW-DF2's tests of this slab with Cl, CO and an adatom, a finer k-mesh than the energies' moved an energy of adsorption by up to 0.005 eV (0.2%), a wider cell (where the site was the same) by 0.007 eV (0.3%), and more held layers by 0.04 eV (2.1%), where the percentages are of those energies' mean size. The film is taken to be this form of the crystal, though it may grow in another, or be amorphous.", "series": ["Thermal ALD on tetragonal MoSi₂(110) with SiH4 and then H2, in which the metal's precursor changes", "Thermal ALD on tetragonal MoSi₂(110) from MoI4, in which the co-reactant changes", "Thermal ALD from MoI4 and SiH4 and then H2, in which the film or its face changes"], "conditions": "MoI4 at 10 Pa for 2 s, then SiH4 at 100 Pa for 10 s, then H2 at 100 Pa for 10 s, each followed by 5 s in vacuum.", "method": {"slab": "The slab was cut from the crystal at rev-vdW-DF2's lattice (a = 3.215, c = 7.867 Å), and is 6.8 Å thick, with its lowest 50% of atoms held and Mo and Si outermost. In rev-vdW-DF2 its surface energy is 8% above that of the lowest face that was tried, (112), at chemical potentials midway between those of the film's equilibria with its two neighbouring solids.", "dft": "Plane-wave PAW DFT in our DFT code. Each adsorbed fragment and each step was calculated alone on a slab about 11 to 14 Å wide. Learned potentials proposed poses and paths, and rev-vdW-DF2 gave the structures and the adsorbates' harmonic vibrations. r²SCAN+rVV10, optB88-vdW and RPBE are single points on those. optB88-vdW is close kin to rev-vdW-DF2, so their agreement shows little. RPBE has no dispersion, and can leave a molecule unbound on those structures, which acts as a false barrier to its landing, so its kinetics means little for bulky precursors.", "network": "The steps were listed by rule: the loss of each ligand, the scissions of small fragments, chosen transfers of H and of ligands, and the ways to volatile products. A step outside that list may be faster. A metal complex or silane that any of our cycles doses is taken only in the pose in which it lands, even where a step makes it on the face. Some have a form that is lower by 0.2 to about 2 eV, so such a step can be far too slow.", "rates": "Harmonic transition-state theory, on the adsorbates' own modes less a saddle's lowest, with those under 50 cm⁻¹ raised to that, and ideal gases with their full entropy. There's no tunnelling, and equivalent paths count once. Diffusion and a molecule's landing in its adsorbed state are assumed to have no barrier. An atom joins or leaves a solid, with no barrier, as a bare adatom. On a flat face a lone one usually lies well above the solid, so the last ligand may leave more easily at a real step or island. A metal atom can also do so with one of the face's O, as at a kink, and in a further run with one halogen. Either can give etching, which may or may not be real. Where DFT's layers of a compound film's own elements, or of Al or Zn, gather into islands, atoms also pass straight between those and the solids, which can speed etching as well as growth, though a step's values are a lone adatom's. Other atoms first have to leave theirs.", "simulation": "Our own mean-field rate equations, with 15 sites a nm² and nothing fitted to measurements, ran from the clean face for up to 100 cycles. Residues can go on building up for thousands, so even a growth that isn't marked as still changing may later fall, or stop. By-products never return, one with a metal, Si or B but no C or H leaves no faster than its vapour pressure in that functional allows (where it isn't also a reactant, and the calculated solids and 100 Pa of O2 can make it up; RPBE's is often many powers of ten above the others', and can give false etching), and the face keeps its structure. In a cycle, residues stay on top and block the face, and a solid that their chemical potentials favour is only noted. The precursor was also run by itself, on the steps that all its cycles on this face share, and once more with its metal's carbides, nitrides, oxides and phosphides free to grow and one atomic layer of the film within reach. Any carbon of its own can also become graphite, with no barrier, in a third such run, and in no other. In those three its own O, and its N except on a nitride, are crowded as its other fragments are. No other solid has a surface of its own, so the model can miss the growth of an oxide that ends a real window. The cycles ended sooner only where they repeated exactly, or were very slow to integrate. Any others are marked as still changing if their deposit varied by over 5% plus 0.005 atoms a nm² in the last 30, unless they swing. A swing's mean can depend on the time steps. The metal and each calculated compound of the film's two elements can grow, with no barrier to nucleation or to mixing, though a bare metal atom reaches a compound only through its pure solid, and one atomic layer of the earlier film can react in each cycle, or in the whole of a reactant's run by itself. Many windows rest on that depth. Si or B that nothing takes up stays adsorbed, so its dose limits itself by assumption. Bare foreign adatoms that are under 1e-20 a site name no solid, unless the face also holds islands of them, or bare carbon chains.", "crowding": "A fragment's binding weakens as in DFT's layers of it, or of one with the same two or more atoms other than H, and steeply beyond the densest, which a small cell can make too sharp for a large ligand. Any other, and NH3, is raised by the layer's spreading pressure times its van der Waals footprint, and if it's volatile by at most its binding. Any attraction in DFT's layers is left out, unless single atoms gather into islands. A gas with a calculated vapour pressure counts as volatile above 1e-4 Pa, a sharp switch that can itself start or stop the growth. Only this cycle's own layers lend their curves, so another cycle on this face may crowd the same fragment differently. A molecule that may lie on top of the layer takes almost no room, so one that evaporates slowly can pile up past a layer. A metal complex's saddle is raised as its reactants are, and any other by the mean of its two sides. There are no hydrogen bonds between unlike species, so NH3 and H2O are hindered too much. In 5678 of our rev-vdW-DF2 calculations of a fragment or a saddle in a layer of another, made after this rule was chosen, the mean rise was 0.52 eV, and 0.80 eV by this rule, whose mean error was 0.50 eV (77% of the rises' mean size). 40% of those layers were of O, CO, Cl or F, and 75% on pure metals. A full layer can jam, since a step's products need their whole size in it, which can give a false lack of growth. Growth can be very sensitive to those sizes: making one residue 7% smaller cut one cycle's a hundredfold, and giving fragments that differ only in H their own sizes, in place of one, moved some onsets by over 200 K, in several functionals alike. The model also assumes that H crowds only H, that bare metal atoms crowd only each other, that a co-reactant's own O, N, halogen, Si, B, Al or Zn species crowd only each other (but for O beside a halide or oxide precursor), and that all the rest crowd each other. In DFT's layers those groups do crowd each other. The assumption stands in for a real layer's defects and for reactions on top of it, so the groups' amounts can add up to more than a real face holds. One further run has a single group."}, "checks_against_measurements": ["This model missed our pass mark against published processes (70% of each outcome right, and temperatures within 50 K, better than guessing their median and 75% in order). So did an earlier version, whose cases guided its changes. It ran at its own doses, on flat faces, and is fitted to no case, but wasn't built blind to any. Growth counted, self-limited or not, at any temperature that the paper tried, unless one foreign solid stayed favoured. The figures are rev-vdW-DF2's. Its new cases are too few for a pass. Of 6 processes that grew the metal, it grew it in 3, but all of those are just old cases with one more dose. In 6 that grew an oxide or a nitride, it grew no metal, but nothing else either. For 7 precursors, its temperatures of decomposition were a mean 219 K from the published ones (42% of the absolute temperature; +162 K with its sign), or 120 K (23%; +40 K) if their carbon can become graphite, against 85 K for guessing their median. Many of the published ones are only upper bounds, and one is disputed. On the old cases, which are no test of the changes, it grew the metal in 19 of the 24 that did (RPBE in 4, and rev-vdW-DF2 in 2 if every adsorbate crowds every other), and wrongly in 3 of the 11 that didn't. It was off by 78 K (16%; +58 K) in 18 lowest reported temperatures of growth, against 47 K for guessing, and by 267 K (50%; +255 K) in 8 of decomposition, or 126 K (24%; +37 K) with graphite, against 86 K. Temperatures outside 50 to 650 °C count as those ends, and without graphite 9 of the 15 precursors didn't decompose below 650 °C. Most of the processes that grew the metal burn the ligands of Ru, Rh or Ir, and none confirms the model's growth from a chloride, or of a silicide or an aluminide.", "The model also missed our pass mark on published processes for Co, Cu, Ni, Pt, W and four nitrides, with no silicide or aluminide among them. They were listed beforehand, but the model was then changed after runs on closely related cycles, and a few weren't calculated. In rev-vdW-DF2 it grew the metal in 13 of 15 that did (7 if every adsorbate crowds every other, and 4 in RPBE), though two of those were only a Cu precursor's own decomposition. The count stayed at 13 until more of nitrogen's steps were added, which made it 14, but that came after these results had been seen, so the gain is no test. It grew the metal in just 2 of 12 more that had been set aside as poorer tests. It grew a conducting nitride in 2 of 10 that did, and only from 450 °C. Of 28 that gave an oxide, another nitride or nothing, it wrongly grew the conductor in 11 (4 with that crowding), and nothing in 14. With O₂ or O₃ as the only co-reactant, all 12 processes of Co, Cu, Ni and W really gave oxides, but it gave the metal in 7. It was off by a mean 122 K (23% of the absolute temperature; +89 K with its sign) in 11 lowest reported temperatures of growth, most of all on the nitrides, against 79 K for guessing their median. In 11 temperatures of decomposition, many only bounds and none on Cu or Ni, it was off by 264 K (51%; +264 K), or 135 K (26%; +84 K) with graphite, against 66 K. Those figures count as 650 °C the 2 that didn't grow below that, and the 7 that didn't decompose (1 with graphite).", "Every one was too far uphill in every method, so the methods' spread doesn't show this error. VASP repeated three of them in all but RPBE, and was a further 0.05 to 0.36 eV uphill (2% to 13% of the error). In rev-vdW-DF2, 93 differences between them of over 0.3 eV (5.1 on average) were 15% off, and 95% had the right sign. So rev-vdW-DF2 missed our pass mark (0.5 eV and 15%). For 3 that burn two precursors' ligands, the mean absolute error was 5.53 eV (8.9% of the mean size) in rev-vdW-DF2, 4.46 (7.1%) in r²SCAN+rVV10, 5.67 (9.1%) in optB88-vdW and 4.88 (7.8%) in RPBE. So rev-vdW-DF2 missed our pass mark (the same).", "Against 15 barriers of small molecules on Ru, Rh, Ir and NiAl, derived from measurements (three are those of functionals that match molecular beams, one of them RPBE), the mean absolute error was 0.41 eV (46% of the mean size) in rev-vdW-DF2, 0.50 (55%) in r²SCAN+rVV10, 0.35 (39%) in optB88-vdW and 0.16 (18%) in RPBE. On average rev-vdW-DF2 put the 7 from the gas 0.56 eV (77%) too low, the 5 splittings on the surface 0.29 eV (31%) too low and the 3 recombinations 0.28 eV (22%) too high. In rev-vdW-DF2, 29 differences between them of over 0.2 eV (0.87 on average) were 58% off, and 86% had the right sign. So rev-vdW-DF2 missed our pass mark (0.2 eV and 25%, with differences under 50% off and 85% right in sign). RPBE met it. Trends between faces are barely tested. No measured case had a halogen, a precursor or a large ligand, or was on Mo or a silicide.", "Against 9 binding energies of H, O and small molecules on Ru, Rh and Ir, derived from measurements, the mean absolute error was 0.33 eV (29% of the mean size) in rev-vdW-DF2, 0.49 (43%) in r²SCAN+rVV10, 0.33 (29%) in optB88-vdW and 0.29 (25%) in RPBE. In rev-vdW-DF2, all of them were too strong. RPBE's error is mostly that of NH₃ and two alkanes, which it binds too weakly or not at all. In rev-vdW-DF2, 7 differences between them of over 0.2 eV (0.61 on average) were 25% off, and 100% had the right sign. So rev-vdW-DF2 missed our pass mark (0.2 eV and 25%, with differences under 50% off and 85% right in sign). Trends between faces are barely tested. No measured case had a halogen, a precursor or a large ligand, or was on Mo or a compound."], "this_network": {"fragments": 25, "steps": {"with a saddle": 28, "with no saddle on their lowest proposed path": 4, "with an estimated top": 2, "dropped, since a fragment of theirs falls apart by itself": 1}, "layers": 6}, "how_steps_are_given": "Each functional's list is the reaction energy and the barrier (electronic, in eV), and log10 of the rate constant per second at 200, 300 and 400 °C. All are for the bare face, and count from reactants that lie apart, so crowding changes them. A rate is the constant times each reactant's coverage, and a landing's is for one site at its dose's pressure. The bonds and the prefactor are rev-vdW-DF2's, and the prefactor goes with the electronic barrier at 300 °C. The lists of fastest steps rank only scissions, chosen transfers and desorption, and not additions or most other reverse steps, which may be faster.", "cycle": {"simulation": "rev-vdW-DF2's at 375 °C", "outcome": "self-limited growth", "its last cycle's balance for each Mo atom, to two figures, without traces but with side reactions, which an endless supply of gas can make huge": "MoI4(g) + 3.1 SiH4(g) → MoSi2(s) + 0.52 SiI4(g) + 0.33 SiHI3(g) + 0.16 SiI2(g) + 0.1 SiH3I(g) + 5.7 H2(g) + 0.47 HI(g)", "route": "One closed route along that cycle's net flows, for one unit of MoSi2. Others run beside it, so its net reaction needn't be the balance. On balance this route takes up no H2.", "net": {"reaction": "MoI4(g) + 3 SiH4(g) → MoSi2(s) + SiI4(g) + 6 H2(g)", "electronic energy, and free energy at 200, 300 and 400 °C with each gas at 1 bar, in eV": {"rev-vdW-DF2": [-3.53, -4.9, -5.15, -5.41], "r²SCAN+rVV10": [-3.24, -4.61, -4.86, -5.12], "optB88-vdW": [-2.84, -4.21, -4.46, -4.72], "RPBE": [-2.59, -3.95, -4.2, -4.47]}, "agreement": "The functionals agree on the sign at 300 °C, where they differ by up to 0.95 eV, or 20% of its mean size.", "by_other_methods": {"about": "Enthalpy at 298 K, partly from measurement. The gases and the solid's free atoms are in each method, in Gaussians, with rev-vdW-DF2's vibrations. The atoms condense by their elements' measured enthalpies of sublimation (CRC Handbook, 2000), and a compound forms from its elements in rev-vdW-DF2. It has no spin–orbit coupling, whose lowering of a heavy atom would put deposition further downhill. No rate or simulation uses it. Against the tabulated enthalpies of 12 reductions of gaseous halides and oxides by H₂, the mean absolute error was 0.46 eV (20% of the mean size) in ωB97M-V, 0.55 (23%) in ωB97M(2) and 0.35 (15%) in CCSD(T). So ωB97M-V missed our pass mark (0.5 eV and 15%). On the 26 reactions by which the slabs' methods were checked, the mean absolute error was 0.72 eV (21% of the mean size) in ωB97M-V, 0.85 (25%) in ωB97M(2) and 0.32 (9.4%) in CCSD(T). On the 3 that burn ligands, the mean absolute error was 1.68 eV (2.7% of the mean size) in ωB97M-V, 1.68 (2.7%) in ωB97M(2) and 0.32 (2.1%) in CCSD(T) (on the 1 that gave a value). No scored case had Rh or Ir.", "enthalpy_at_25_°C_eV": {"CCSD(T)": -4.49, "ωB97M-V": -4.57, "ωB97M(2)": -4.01}}}, "doses": [{"dose": "MoI4", "sum": "MoI4(g) + 3 Si* → MoSi2(s) + SiI4(g)", "steps": [{"step": "MoI4(g) → MoI4*", "rev-vdW-DF2": [-6.08, 0.0, 3.5, 3.5, 3.4], "r²SCAN+rVV10": [-6.12, 0.0, 3.5, 3.5, 3.4], "optB88-vdW": [-5.9, 0.0, 3.5, 3.5, 3.4], "RPBE": [-3.82, 0.0, 3.5, 3.5, 3.4]}, {"step": "MoI4* → MoI3* + I*", "rev-vdW-DF2": [0.32, 0.53, 7.4, 8.4, 9.1], "r²SCAN+rVV10": [0.51, 0.58, 6.9, 7.9, 8.7], "optB88-vdW": [0.26, 0.47, 8.1, 8.9, 9.5], "RPBE": [0.15, 0.5, 7.8, 8.7, 9.3], "bonds_at_the_saddle": "Mo–I 4.63 Å", "log10_prefactor": 13.1}, {"step": "MoI3* → MoI2* + I*", "rev-vdW-DF2": [0.29, 0.56, 6.4, 7.4, 8.1], "r²SCAN+rVV10": [0.29, 0.56, 6.4, 7.4, 8.1], "optB88-vdW": [0.26, 0.57, 6.3, 7.3, 8.1], "RPBE": [0.21, 0.57, 6.3, 7.4, 8.1], "bonds_at_the_saddle": "Mo–I 5.69 Å", "log10_prefactor": 12.4}, {"step": "MoI2* → MoI* + I*", "rev-vdW-DF2": [0.67, 0.78, 4.4, 5.9, 6.9], "r²SCAN+rVV10": [0.75, 0.94, 2.8, 4.5, 5.7], "optB88-vdW": [0.64, 0.76, 4.6, 6.0, 7.0], "RPBE": [0.61, 0.79, 4.4, 5.8, 6.8], "bonds_at_the_saddle": "Mo–I 3.81 Å", "log10_prefactor": 12.7}, {"step": "MoI* → Mo* + I*", "rev-vdW-DF2": [0.58, 0.71, 5.2, 6.5, 7.4], "r²SCAN+rVV10": [0.72, 0.86, 3.6, 5.2, 6.3], "optB88-vdW": [0.55, 0.69, 5.4, 6.7, 7.6], "RPBE": [0.57, 0.7, 5.3, 6.6, 7.5], "bonds_at_the_saddle": "Mo–I 3.88 Å", "log10_prefactor": 12.8}, {"step": "Si* + I* → SiI*", "note": "Its lowest proposed path had no saddle. Any further barrier is the height of a pose on that path over the lowest one.", "rev-vdW-DF2": [0.36, 0.39, 8.1, 8.8, 9.3], "r²SCAN+rVV10": [0.42, 0.42, 7.9, 8.7, 9.2], "optB88-vdW": [0.4, 0.44, 7.6, 8.4, 9.0], "RPBE": [0.36, 0.44, 7.6, 8.4, 9.0], "log10_prefactor": 12.3}, {"step": "SiI* + I* → SiI2*", "rev-vdW-DF2": [0.23, 0.24, 9.9, 10.4, 10.7], "r²SCAN+rVV10": [0.4, 0.4, 8.3, 9.0, 9.5], "optB88-vdW": [0.27, 0.28, 9.5, 10.0, 10.4], "RPBE": [0.38, 0.39, 8.3, 9.1, 9.6], "bonds_at_the_saddle": "I–Si 3.06 Å", "log10_prefactor": 12.5}, {"step": "SiI2* + I* → SiI3*", "rev-vdW-DF2": [0.27, 0.54, 6.8, 7.8, 8.5], "r²SCAN+rVV10": [0.19, 0.6, 6.2, 7.3, 8.1], "optB88-vdW": [0.27, 0.53, 6.9, 7.9, 8.6], "RPBE": [0.07, 0.56, 6.6, 7.6, 8.4], "bonds_at_the_saddle": "Si–I 2.93 Å", "log10_prefactor": 12.6}, {"step": "SiI3* + I* → SiI4*", "rev-vdW-DF2": [0.84, 1.14, 0.1, 2.2, 3.7], "r²SCAN+rVV10": [0.88, 1.19, -0.5, 1.7, 3.3], "optB88-vdW": [0.8, 1.08, 0.6, 2.6, 4.1], "RPBE": [0.85, 1.13, 0.2, 2.3, 3.7], "bonds_at_the_saddle": "I–Si 3.81 Å", "log10_prefactor": 12.2}, {"step": "SiI4* → SiI4(g)", "rev-vdW-DF2": [3.22, 3.22, -16.5, -10.7, -6.7], "r²SCAN+rVV10": [3.08, 3.08, -15.0, -9.5, -5.6], "optB88-vdW": [3.24, 3.24, -16.7, -10.8, -6.8], "RPBE": [1.49, 1.49, 2.0, 4.5, 6.3], "log10_prefactor": 17.6}, {"step": "Mo* → Mo(s)", "reaction_energy_eV": {"rev-vdW-DF2": -1.89, "r²SCAN+rVV10": -2.04, "optB88-vdW": -1.8, "RPBE": -1.8}}, {"step": "1/2 Mo(s) + Si* → 1/2 MoSi2(s)", "times": "2", "reaction_energy_eV": {"rev-vdW-DF2": -0.36, "r²SCAN+rVV10": -0.43, "optB88-vdW": -0.25, "RPBE": -0.44}}]}, {"dose": "SiH4", "sum": "3 SiH4(g) → 6 H2(g) + 3 Si*", "steps": [{"step": "SiH4(g) → SiH4*", "times": "3", "rev-vdW-DF2": [-1.29, 0.0, 5.2, 5.1, 5.1], "r²SCAN+rVV10": [-1.41, 0.0, 5.2, 5.1, 5.1], "optB88-vdW": [-1.13, 0.0, 5.2, 5.1, 5.1], "RPBE": [-0.62, 0.0, 5.2, 5.1, 5.1]}, {"step": "SiH4* → SiH3* + H*", "times": "3", "rev-vdW-DF2": [0.03, 0.03, 12.8, 12.9, 12.9], "r²SCAN+rVV10": [0.13, 0.13, 11.9, 12.3, 12.5], "optB88-vdW": [-0.03, 0.02, 12.8, 12.9, 12.9], "RPBE": [0.02, 0.03, 12.7, 12.8, 12.8], "bonds_at_the_saddle": "Si–H 2.40 Å", "log10_prefactor": 13.1}, {"step": "SiH3* → SiH2* + H*", "times": "3", "rev-vdW-DF2": [-0.27, 0.22, 11.5, 11.8, 12.1], "r²SCAN+rVV10": [-0.34, 0.22, 11.4, 11.8, 12.0], "optB88-vdW": [-0.21, 0.26, 11.0, 11.4, 11.7], "RPBE": [-0.18, 0.23, 11.3, 11.7, 12.0], "bonds_at_the_saddle": "Si–H 2.51 Å", "log10_prefactor": 13.7}, {"step": "SiH2* → SiH* + H*", "times": "3", "note": "Its top isn't a converged saddle, but is held where a learned potential's was.", "rev-vdW-DF2": [0.09, 0.1, 12.3, 12.4, 12.5], "r²SCAN+rVV10": [0.13, 0.13, 12.1, 12.3, 12.4], "optB88-vdW": [0.07, 0.11, 12.2, 12.3, 12.5], "RPBE": [0.11, 0.11, 12.2, 12.4, 12.5], "log10_prefactor": 13.3}, {"step": "SiH* → Si* + H*", "times": "3", "rev-vdW-DF2": [-0.04, 0.19, 11.4, 11.7, 11.9], "r²SCAN+rVV10": [0.05, 0.3, 10.2, 10.7, 11.0], "optB88-vdW": [-0.04, 0.2, 11.3, 11.6, 11.8], "RPBE": [0.06, 0.26, 10.6, 11.1, 11.3], "bonds_at_the_saddle": "Si–H 2.08 Å", "log10_prefactor": 13.3}, {"step": "2 H* → H2*", "times": "6", "rev-vdW-DF2": [-0.14, 0.15, 11.0, 11.3, 11.5], "r²SCAN+rVV10": [-0.21, 0.1, 11.5, 11.7, 11.8], "optB88-vdW": [-0.1, 0.22, 10.3, 10.7, 11.0], "RPBE": [-0.2, 0.11, 11.4, 11.6, 11.8], "bonds_at_the_saddle": "H–H 1.38 Å", "log10_prefactor": 12.6}, {"step": "H2* → H2(g)", "times": "6", "rev-vdW-DF2": [0.61, 0.61, 8.6, 9.6, 10.3], "r²SCAN+rVV10": [0.69, 0.69, 7.7, 8.9, 9.7], "optB88-vdW": [0.55, 0.55, 9.3, 10.1, 10.7], "RPBE": [0.38, 0.38, 11.1, 11.6, 12.0], "log10_prefactor": 15.0}]}]}, "competing_reactions": {"fastest_steps_of_each_reactant_and_ligand": {"MoI4*": [{"step": "MoI4* → MoI3* + I*", "values": "as above"}, {"step": "MoI4* + SiH3* → MoI3* + SiH3I*", "rev-vdW-DF2": [0.33, 0.52, 7.2, 8.2, 8.8], "r²SCAN+rVV10": [0.52, 0.52, 7.9, 8.7, 9.3], "optB88-vdW": [0.31, 0.52, 7.2, 8.1, 8.8], "RPBE": [0.22, 0.59, 6.5, 7.6, 8.3], "bonds_at_the_saddle": "Mo–I 3.50 Å, I–Si 3.00 Å", "log10_prefactor": 12.7}, {"step": "MoI4* + Si* → MoI3* + SiI*", "rev-vdW-DF2": [0.68, -0.1, 2.2, 3.8], "r²SCAN+rVV10": [0.93, 1.2, 0.0, 2.2, 3.8], "optB88-vdW": [0.66, 1.17, 0.3, 2.5, 4.1], "RPBE": [0.51, 1.0, 2.2, 4.1, 5.4], "bonds_at_the_saddle": "Mo–I 5.26 Å, I–Si 2.50 Å", "log10_prefactor": 12.8}, {"step": "MoI4* → MoI4(g)", "rev-vdW-DF2": [6.08, 6.08, -44.9, -33.8, -26.0], "r²SCAN+rVV10": [6.12, 6.12, -45.3, -34.1, -26.3], "optB88-vdW": [5.9, 5.9, -42.9, -32.2, -24.6], "RPBE": [3.82, 3.82, -20.8, -13.9, -9.1], "log10_prefactor": 19.7}], "SiH4*": [{"step": "SiH4* → SiH3* + H*", "values": "as above"}, {"step": "SiH4* → SiH4(g)", "rev-vdW-DF2": [1.29, 1.29, 1.9, 4.3, 5.9], "r²SCAN+rVV10": [1.41, 1.41, 0.6, 3.2, 5.0], "optB88-vdW": [1.13, 1.13, 3.5, 5.6, 7.1], "RPBE": [0.62, 0.62, 9.0, 10.2, 10.9], "log10_prefactor": 15.6}, {"step": "SiH4* + I* → SiH3* + HI*", "rev-vdW-DF2": [-4.2, -1.3, 0.8], "r²SCAN+rVV10": [1.35, 1.74, -5.8, -2.6, -0.3], "optB88-vdW": [1.58, -4.1, -1.2, 0.9], "RPBE": [1.16, 1.52, -3.5, -0.7, 1.3], "bonds_at_the_saddle": "Si–H 2.85 Å, H–I 1.76 Å", "log10_prefactor": 12.7}], "H2*": [{"step": "H2* → 2 H*", "rev-vdW-DF2": [0.14, 0.29, 10.7, 11.1, 11.4], "r²SCAN+rVV10": [0.21, 0.31, 10.4, 10.9, 11.2], "optB88-vdW": [0.1, 0.32, 10.4, 10.8, 11.2], "RPBE": [0.2, 0.31, 10.5, 10.9, 11.2], "bonds_at_the_saddle": "H–H 1.38 Å", "log10_prefactor": 13.6}, {"step": "H2* → H2(g)", "values": "as above"}, {"step": "H2* + I* → HI* + H*", "rev-vdW-DF2": [1.32, 1.33, -1.0, 1.3, 3.0], "r²SCAN+rVV10": [1.43, 1.44, -2.2, 0.3, 2.1], "optB88-vdW": [1.34, 1.35, -1.2, 1.2, 2.8], "RPBE": [1.34, 1.36, -1.4, 1.0, 2.7], "bonds_at_the_saddle": "H–H 2.19 Å, H–I 1.67 Å", "log10_prefactor": 13.0}]}, "the_precursor_alone": {"about": "One dose and purge of the precursor on the clean face at 400 °C, in rev-vdW-DF2's simulation.", "gases_given_off_less_taken_up_per_nm2": {"MoI4(g)": -4.6, "I2(g)": 1.1, "I(g)": 0.072, "SiI4(g)": 0.066, "MoI3(g)": 0.053}, "left_on_each_nm2": {"SiI3*": 2.4, "MoI4*": 1.9, "SiI2*": 0.22, "MoI3*": 0.091}, "doubt": "For its gases to leave at 400 °C, the model's crowding has to weaken their binding: I2's by at least 1.3 eV. On a real face they may stay, or react in another way.", "one_of_its_routes": "MoI4(g) → MoI4*", "steps": [{"step": "MoI4(g) → MoI4*", "values": "as above"}]}, "by_thermodynamics": {"about": "Each reactant's most favourable overall reaction by itself or with the film, whatever its rate, among the calculated solids and this network's gases, by rev-vdW-DF2's free energy at 300 °C.", "MoI4": {"reaction": "8/7 MoSi2(s) + MoI4(g) → 3/7 Mo5Si3(s) + SiI4(g)", "electronic energy, and free energy at 200, 300 and 400 °C with each gas at 1 bar, in eV": {"rev-vdW-DF2": [-1.22, -1.12, -1.11, -1.08], "r²SCAN+rVV10": [-0.94, -0.85, -0.83, -0.81], "optB88-vdW": [-1.18, -1.09, -1.07, -1.05], "RPBE": [-0.91, -0.82, -0.8, -0.78]}, "agreement": "The functionals agree on the sign at 300 °C, where they differ by up to 0.31 eV, or 33% of its mean size."}, "SiH4": {"reaction": "SiH4(g) → Si(s) + 2 H2(g)", "electronic energy, and free energy at 200, 300 and 400 °C with each gas at 1 bar, in eV": {"rev-vdW-DF2": [-0.24, -0.74, -0.84, -0.94], "r²SCAN+rVV10": [-0.18, -0.69, -0.78, -0.88], "optB88-vdW": [-0.2, -0.7, -0.8, -0.9], "RPBE": [0.0, -0.51, -0.6, -0.7]}, "agreement": "The functionals agree on the sign at 300 °C, where they differ by up to 0.24 eV, or 32% of its mean size."}, "H2": "none"}, "decomposition_in_the_gas": {"method": "Single points in Gaussian bases in our DFT code, on PBE0-D3(BJ) structures, for the single steps that a search with the learned potential OrbMol-v2 found likeliest. Saddles have transition-state theory's rates, and bonds that break without one a ceiling, from rejoining at every collision. The rates are for 10 Pa of the vapour in 100 Pa of N2, and are forward ones alone, so less is lost where the products rejoin. Surfaces, chains and routes of several steps aren't counted, and can be far faster. Against 5 measured rates of silanes' and aluminium alkyls' eliminations at high pressure, the rates were off by a mean factor of 18.1 in ωB97M-V, 19.8 in PBE0-D3(BJ) and 86.0 in r²SCAN-D4. As free-energy barriers, in ωB97M-V, 8 differences between them of over 0.2 eV (0.68 on average) were 29% off, and 100% had the right sign. So ωB97M-V missed our pass mark (tenfold, with differences under 50% off and 85% right in sign). No transition metal's rate was checked, nor the slowing at low pressure. These rates aren't in the simulation.", "MoI4": {"fastest_at_400_°C": "MoI4 → MoI3 + I", "doubts": ["Some of these results are doubtful; see the notes after them."], "log10 of a ceiling on the calculated channels' forward rate per second at 200, 300 and 400 °C": {"ωB97M-V": [-5.8, -2.7, -0.6], "PBE0-D3(BJ)": [-8.7, -5.0, -2.5], "r²SCAN-D4": [-10.2, -6.2, -3.5], "ωB97M(2)": [-9.8, -5.8, -3.2], "CCSD(T)": [-8.4, -4.8, -2.3]}, "notes_on_the_results": {"doubts": ["ωB97M-V's energy of MoI4 → MoI3 + I is 27 kJ/mol below CCSD(T)'s 251 (both electronic), so the main value is unsure."]}}, "SiH4": {"fastest_at_400_°C": "SiH4 → SiH2 + H2", "doubts": ["This molecule is one of the check's. At 837 °C and high pressure, ωB97M-V's rate for single molecules is 7.4 times too slow."], "log10 of the calculated channels' forward rate per second at 200, 300 and 400 °C": {"ωB97M-V": [-13.9, -9.4, -6.3], "PBE0-D3(BJ)": [-14.8, -10.2, -6.9], "r²SCAN-D4": [-15.2, -10.5, -7.2], "ωB97M(2)": [-14.9, -10.2, -7.0], "CCSD(T)": [-14.4, -9.8, -6.7]}}, "H2": {"fastest_at_400_°C": "H2 → 2 H", "log10 of a ceiling on the calculated channels' forward rate per second at 200, 300 and 400 °C": {"ωB97M-V": [-39.8, -31.6, -25.8], "PBE0-D3(BJ)": [-38.0, -30.1, -24.5], "r²SCAN-D4": [-39.4, -31.3, -25.6], "ωB97M(2)": [-39.8, -31.6, -25.8], "CCSD(T)": [-40.2, -31.9, -26.1]}}}}, "simulated_growth": {"about": "Simulated every 25 °C. Growth is the metal's atoms a nm² in the last cycle, and counts from 0.15. It's unlimited, as in chemical vapour deposition, if it's over 30 or if a dose of the precursor by itself still deposits over a quarter as much after 200 to 1,900 s of it, on the shared steps, which lack any traps or routes that this cycle's add. That deposit may then still be changing, by tenfold or more. What one reactant deposits otherwise is named at about that share, and etching is a net loss of the metal. Such rates assume an endless supply of gas. Self-limited growth needn't be saturated, since the cycle may clear the residues that stop a reactant by itself. A window is where growth is self-limited, the metal's share of the deposit is within 9 at.% of the film's, the precursor doesn't go on depositing with its residues, and no foreign solid is named. One is named only if it's favoured at the end of every dose (in unlimited growth, of the precursor's), among the elements and the incomplete set of compounds, nearly all binary, that were calculated. The face also has to hold over one atom a nm² of each of its foreign elements, even if only in whole ligands, so a solid may be favoured within a window too. Of several, the one that gains most for each of its atoms is named, though another may be more stable. Where the cycles swing, and no solid passes that test in all of them, one that passes it in over half of them is named. All four functionals put every checked deposition from a halide, a carbonyl or RuO4 too far uphill, by about half of its enthalpy's mean size, so a lack of growth, or etching, may be false even where they agree.", "doubt": "Any metal from the precursor by itself grows at this compound face's rates, though it would soon cover the face, so such growth may be false. MoI3 leaves as fast as its vapour pressure in the model allows at 400 to 475 °C in rev-vdW-DF2; 425 to 575 °C in r²SCAN+rVV10; 425 to 500 °C in optB88-vdW. That rate is an upper bound, and the pressure can be several powers of ten off, so any etching, onset or end of growth there is unsure. In rev-vdW-DF2 MoI4's dose is over 10,000 times its vapour pressure at 50 to 75 °C, so it would probably just condense there. The model doesn't let it, so any growth there may be false. Whether rev-vdW-DF2 has a window rests on which adsorbates are assumed to crowd each other.", "rev-vdW-DF2": {"°C": [100, 150, 200, 250, 300, 350, 400], "Mo in a cycle": [0, 0, 0, 0, 0.036, 1.3, 5.2], "Si in a cycle": [0, 0, 0, 0, 0.073, 2.7, 10], "Mo from the precursor alone": [0, 0, 0.023, 0, 0, 0.06, 0.59], "at_325_°C_where_the_cycles_give_no_growth": {"left_on_each_nm2": {"Si*": 15, "MoI4*": 1.9, "MoI3*": 0.14}, "most_limiting_step": "MoI4* + H* → MoI3* + HI*, in the dose and purge of H2. Its barrier on the bare face is 1.50 eV. Made ten times faster both ways, it raises the growth a few cycles later from 0.12 to 0.6, the most of 14 tried that pile up no residue. Over the last 20 of 200 more cycles the mean growth is 0.6 with that haste, and 0.12 without."}}, "r²SCAN+rVV10": {"outcomes": {"50 to 400 °C": "no growth of MoSi2", "425 to 525 °C": "self-limited growth", "550 to 600 °C": "unlimited growth", "625 °C": "unlimited growth; a dose converts or removes nearly all of the main solid within reach, so the amounts may depend on that assumed depth", "650 °C": "unlimited growth"}, "°C": [100, 150, 200, 250, 300, 350, 400], "Mo in a cycle": [0, 0, 0, 0, 0, 0.0095, 0.12], "Si in a cycle": [0, 0, 0, 0, 0, 0.019, 0.24], "Mo from the precursor alone": [0, 0, 0, 0.011, 0.005, 0, 0.013], "at_400_°C_where_the_cycles_give_no_growth": {"left_on_each_nm2": {"Si*": 16, "MoI4*": 1.9}, "most_limiting_step": "H* + I* → HI*, in the dose and purge of H2. Its barrier on the bare face is 1.38 eV. Made ten times faster both ways, it raises the growth a few cycles later from 0.12 to 0.48, the most of 15 tried that pile up no residue. Over the last 20 of 200 more cycles the mean growth is 0.48 with that haste, and 0.12 without."}}, "optB88-vdW": {"outcomes": {"50 to 325 °C": "no growth of MoSi2", "350 to 425 °C": "self-limited growth", "450 °C": "unlimited growth", "475 to 500 °C": "unlimited growth; a dose converts or removes nearly all of the main solid within reach, so the amounts may depend on that assumed depth", "525 to 650 °C": "unlimited growth"}, "°C": [100, 150, 200, 250, 300, 350, 400], "Mo in a cycle": [0, 0, 0, 0, 0.033, 2.9, 5.9], "Si in a cycle": [0, 0, 0, 0, 0.065, 5.8, 12], "Mo from the precursor alone": [0, 0, 0.0076, 0, 0, 0.068, 0.65], "at_325_°C_where_the_cycles_give_no_growth": {"left_on_each_nm2": {"Si*": 14, "MoI4*": 1.8, "MoI3*": 0.18}, "most_limiting_step": "MoI* → Mo* + I*, in the dose and purge of H2. Its barrier on the bare face is 0.69 eV. Made ten times faster both ways, it raises the growth a few cycles later from 0.12 to 1.1, the most of 16 tried that pile up no residue. Over the last 20 of 200 more cycles the mean growth is 1.1 with that haste, and 0.12 without. It makes a bare adatom, which real growth may not need."}}, "RPBE": {"outcomes": {"50 to 200 °C": "no growth of MoSi2", "350 °C": "self-limited growth; a dose converts or removes nearly all of the main solid within reach, so the amounts may depend on that assumed depth", "375 to 425 °C": "unlimited growth; a dose converts or removes nearly all of the main solid within reach, so the amounts may depend on that assumed depth", "450 to 650 °C": "unlimited growth"}, "°C": [100, 150, 200, 250, 300, 350, 400], "Mo in a cycle": [0, 0, 0.052, 0.49, 3.8, 11, 32], "Si in a cycle": [0, 0, 0.1, 0.99, 7.5, 22, 65], "Mo from the precursor alone": [0, 0, 0, 0.008, 0.24, 2.6, 24], "where_the_layer_swings_from_cycle_to_cycle_so_that_the_last_ones'_mean_is_given": "175 °C", "at_200_°C_where_the_cycles_give_no_growth": {"left_on_each_nm2": {"Si*": 14, "MoI3*": 1.2, "MoI4*": 0.93}, "most_limiting_step": "MoI* → Mo* + I*, in the dose and purge of H2. Its barrier on the bare face is 0.70 eV. Made ten times faster both ways, it raises the growth a few cycles later from 0.052 to 0.17, the most of 20 tried that pile up no residue. Over the last 20 of 200 more cycles the mean growth is 0.17 with that haste, and 0.052 without. It makes a bare adatom, which real growth may not need."}}, "rev-vdW-DF2, if every adsorbate crowds every other": {"50 to 650 °C": "no growth of MoSi2"}, "rev-vdW-DF2, if a metal atom can join or leave the film with one halogen, as at a kink": {"50 to 300 °C": "no growth of MoSi2", "400 to 450 °C": "unlimited growth", "475 °C": "unlimited growth; a dose converts or removes nearly all of the main solid within reach, so the amounts may depend on that assumed depth", "500 to 650 °C": "unlimited growth"}}, "one_simulated_cycle": {"about": "Cycle 7 of rev-vdW-DF2's simulation at 375 °C, on each nm². Only the largest amounts are given.", "doses": [{"dose": "MoI4", "gases_given_off_less_taken_up": {"MoI4(g)": -3.5, "SiI4(g)": 1.6, "SiI2(g)": 0.42, "I2(g)": 0.04, "MoI3(g)": 0.0084, "I(g)": 0.0075}, "left_after_its_purge": {"Si*": 3.9, "MoI4*": 1.9, "SiI3*": 1.4, "SiI2*": 0.34, "SiI*": 0.17, "MoI3*": 0.12}, "change_in_solids": {"MoSi2(s)": 2.1}}, {"dose": "SiH4", "gases_given_off_less_taken_up": {"H2(g)": 21, "SiH4(g)": -11, "SiHI3(g)": 1.2, "SiH3I(g)": 0.36, "SiI4(g)": 0.26, "SiI2(g)": 0.13, "I2(g)": 0.041}, "left_after_its_purge": {"Si*": 15, "MoI4*": 1.9, "MoI3*": 0.067}, "change_in_solids": {"MoSi2(s)": 0.042}}, {"dose": "H2", "gases_given_off_less_taken_up": {"HI(g)": 1.7, "H2(g)": -0.83}, "left_after_its_purge": {"Si*": 12, "I*": 4.0, "MoI4*": 0.54}, "change_in_solids": {"MoSi2(s)": 1.4}}]}, "simulated_window_up_to_400_°C": {"rev-vdW-DF2": "350 to 400 °C", "r²SCAN+rVV10": "none", "optB88-vdW": "350 to 400 °C", "RPBE": "225 to 350 °C", "agreement": "The functionals disagree on whether there is one.", "rev-vdW-DF2, if every adsorbate crowds every other": "none", "rev-vdW-DF2, if a metal atom can join or leave the film with one halogen, as at a kink": "325 to 375 °C"}}